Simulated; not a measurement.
{"formula": "CsFe3(SeO3)2F6", "space_group": "P-3m1", "property": "magnetic ordering temperature, exchange couplings and magnons", "method": {"name": "r²SCAN+U (U = 2.5 eV on Fe) fit to collinear orders' energies, with a classical Monte Carlo", "program": "The DFT code and UppASD 6.0.2", "known_error": "On oxides and fluorides with a U it was mostly too low, and came within a quarter of the measured ordering temperature for 7 of 9 in our first test but only 1 of 11 in a second, where it gave 0.1 to 2 times the measured one, and it was far too high for a ferromagnetic iodide."}, "notes": ["These values belong to the calculated collinear order, which may well not be the real one, and another order would have others.", "The couplings are from the energies of collinear orders, with the relaxed crystal held. 13 runs were made, in cells of up to 36 atoms. The k-meshes have 24 to 75 points.", "The Curie–Weiss temperature is much rougher than an ordering temperature, and can have the wrong sign where couplings compete.", "A coupling's neighbours are the number of such pairs that an atom of its first site has, on average.", "With the same couplings, quantum spins S would have mean-field and Curie–Weiss temperatures (S + 1)/S times as large as these classical ones.", "With a U the couplings and magnons may still be too strong. Classical spins order too low, which can hide that in the temperature.", "An element's sites are numbered as they come in the structure.", "The remaining notes are on the crystal's structure and ground state.", "In our tests on oxides, the gap in r²SCAN with a U missed measured ones by 0.5 eV on average, and was about as often too wide as too narrow.", "r²SCAN+U can choose the wrong magnetic order, or give one to a crystal that really has none."], "caution": "Some of these results are doubtful; see the notes after them.", "structure": {"cell": {"a": 5.48, "c": 10.598}, "sites": [["Cs", "1a", 0, 0, 0], ["Fe", "1b", 0, 0, 0.5], ["Fe", "2d", "1/3", "2/3", 0.2775], ["Se", "2d", "1/3", "2/3", 0.7436], ["O", "6i", 0.4917, 0.5083, 0.8202], ["F", "6i", 0.1667, 0.8333, 0.3947]], "relaxed_in": "r²SCAN+U (U = 2.5 eV on Fe)", "starting_structure": "a calculated one from the Open Quantum Materials Database"}, "values": {"curie_temperature_K": 120, "mean_field_temperature_K": 355, "curie_weiss_temperature_K": -440, "model_keeps_the_order": true, "magnon_bandwidth_meV": 57, "mean_spins_with_what_they_induce_μB": {"Fe1": 5.0, "Fe2": 5.0}, "chief_couplings": [{"pair": "Fe1–Fe2", "distance_Å": 3.95, "neighbours": 6, "spins": "opposed", "J_meV": -24.5}, {"pair": "Fe1–Fe1", "distance_Å": 5.48, "neighbours": 6, "spins": "parallel", "J_meV": -0.36}, {"pair": "Fe2–Fe2", "distance_Å": 5.48, "neighbours": 6, "spins": "parallel", "J_meV": -3.4}, {"pair": "Fe2–Fe2", "distance_Å": 5.68, "neighbours": 3, "spins": "parallel", "J_meV": -0.37}, {"pair": "Fe2–Fe2", "distance_Å": 7.89, "neighbours": 3, "spins": "parallel", "J_meV": -0.34}]}, "ground_state": {"method": "r²SCAN+U", "program": "dft", "energy_above_hull_meV_per_atom": 0, "magnetic_order": "ferrimagnetic", "kind_of_order_is_decided_in_this_method": false}, "notes_on_the_results": {"notes": ["They are fitted to E = −Σ J e·e over pairs of unit vectors, so a positive J favours parallel spins. There are 7 couplings, out to 7.9 Å, which take in those of longer bonds. Of the couplings, 2 are too small to tell from none, and taken as none. The fit misses the energies by 0.09 meV per spin, where those energies span 98 meV per spin.", "All of one atom's couplings add up to: Fe1 +145, Fe2 +50.6 meV. In such a sum each counts as positive where it favours this order. In the model, parallel spins lie 98 meV per spin above this order, with the structure held.", "In the model this order is stable against every small turn, so no spiral, canting or other order lies lower.", "In one direction its order has next to no stiffness, since its layers or chains are hardly coupled or since couplings cancel, and a lone layer or chain of such spins never quite orders. So the Monte Carlo's figure is only an estimate: the temperature at which the order spreads across the finite sample that was simulated, or across one of its layers. Whether and where the real crystal orders would depend on its anisotropy and on quantum fluctuations, which are left out. In a ferrimagnet the Curie–Weiss temperature describes only the susceptibility far above the transition, and says little about the transition itself.", "The magnons are from linear spin-wave theory without anisotropy, and some spins twist almost freely, at least in one direction, so no stiffness is given for the long waves.", "The remaining notes are on the crystal's structure and ground state.", "The magnetic order is undecided, since the lowest states are too close to rank with confidence."]}, "run_times": {"this_property": ["r²SCAN+U single point, 3 runs (18 atoms, 75 k-points, spin-polarised): 15 to 29 s each on 4 vCPUs (AMD EPYC), summing to 62 s.", "r²SCAN+U single point, 10 runs (36 atoms, spin-polarised): from 11 s (36 k-points) to 31 s (24 k-points) on 16 vCPUs (AMD EPYC), summing to 2.8 min.", "UppASD, classical Heisenberg Monte Carlo temperature scan with the model's ground state and spin waves (3 spins and 21 couplings per cell, supercells of some thousands of spins): 74 s on 16 vCPUs (AMD EPYC).", "Together these used 68 vCPU-minutes."]}}